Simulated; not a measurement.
{"formula": "TiRh4Zn3", "space_group": "I4/mmm", "property": "orbital make-up of the electronic states", "method": {"name": "r²SCAN, with Löwdin's projections of the states", "program": "our DFT code", "known_error": "In our tests on 61 crystals, our DFT code and VASP agreed within 0.05 eV on a centre and 1 point on a share nine times in ten, but another choice of orbitals often changes a share by 10 to 60% of itself, and typically moves a centre by 0.1 eV, or by 0.3 for an early metal's d and 0.7 for a metal's p."}, "notes": ["Our DFT code projects the states on free atoms' orbitals, made orthogonal by Löwdin's method, and our own script averages over energy, so counts and shares are approximate.", "A shell's centre is the mean energy of the middle 80% of its filled states, over all its element's atoms, and its marks are the means around their 10% and 90% points. Its count includes its share of the bonds, so a formally empty shell has one too.", "In our tests against measurement (in arXiv:1505.05245 and arXiv:2007.11150), r²SCAN put the d states of Zn and Cd 1.6 to 3.2 eV too high.", "Energies are from the Fermi level, and states are counted down to −12 eV, or −17 for Ti 3d and Zn 3d. A shell may have gaps between its marks, so its centre is a mean and needn't be a level. Weight in a distant band can pull a mark far out, and the centre too.", "Densities of states are of both spins, and are converged to about 5%, except beside narrow peaks and in dips. Those at the Fermi level are averaged over about 0.1 eV, so beside a steep edge they take in its tail.", "The rest of the states lies in shells that aren't named, such as most elements' outer s, or in no orbital, as between the atoms. Most metals' empty p shells aren't projected on, so their neighbours' counts and shares take in part of that weight."], "values": {"filled_shells": {"Ti 3d": {"electrons_per_atom": 2.7, "centre_eV": -2.67, "lower_mark_eV": -4.9, "upper_mark_eV": -0.9}, "Rh 4d": {"electrons_per_atom": 8.6, "centre_eV": -2.42, "lower_mark_eV": -4.8, "upper_mark_eV": -0.9}, "Zn 3d": {"electrons_per_atom": 10.0, "centre_eV": -6.92, "lower_mark_eV": -7.3, "upper_mark_eV": -6.0}}, "states_at_the_fermi_level_per_eV_per_atom": 0.45, "mean_states_per_eV_per_atom_in_ranges_from_the_fermi_level": {"−1.5 to 0 eV": 0.96, "−0.3 to 0 eV": 0.41, "0 to 0.3 eV": 0.36, "0 to 1.5 eV": 0.39}, "shares_at_the_fermi_level_percent": {"Rh 4d": 54, "Ti 3d": 11, "Zn 3d": 2, "the rest": 33}, "states_at_the_fermi_level_per_eV_per_atom_of_its_element": {"Ti 3d": 0.4, "Rh 4d": 0.49, "Zn 3d": 0.022}}, "structure": {"cell": {"a": 4.247, "c": 12.001}, "sites": [["Ti", "2a", 0, 0, 0], ["Rh", "8g", 0, 0.5, 0.126], ["Zn", "2b", 0, 0, 0.5], ["Zn", "4e", 0, 0, 0.2515]], "relaxed_in": "r²SCAN", "starting_structure": "a calculated one from the Alexandria database"}, "ground_state": {"method": "r²SCAN", "program": "our DFT code", "energy_above_hull_meV_per_atom": 0, "magnetic_order": "none"}, "notes_on_the_results": {"notes": ["Within 1.5 eV of the Fermi level the density of states, per eV and atom and averaged over about 0.1 eV, is highest (1.59) at the lower end of that range. Within 1.5 eV of the Fermi level it is lowest (0.17) at +0.50 eV."]}, "run_times": {"this_property": ["Our DFT code, r²SCAN single point with density of states (8 atoms, 9×9×9 k-mesh, 16×16×16 k-mesh for the density of states): 16 s on 16 vCPUs (AMD EPYC)."]}}